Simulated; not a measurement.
{"subject": "GaAs with Zr on 1.56% of the Ga sites (3.4×10²⁰ cm⁻³)", "series": ["Dopants on 1.56% of the Ga sites of GaAs (3.4×10²⁰ cm⁻³)", "Zr on Ga in GaAs"], "host": {"name": "GaAs", "space_group": "F-43m", "conventional_vectors_ang": {"a": [5.668, 0.0, 0.0], "b": [0.0, 5.668, 0.0], "c": [0.0, 0.0, 5.668]}, "about": "Its lattice was relaxed beforehand in our DFT code, with r²SCAN.", "conduction_edge_at": "Γ", "valence_edge_at": "Γ"}, "cell": {"about": "One neutral dopant in a periodic cell with the undoped lattice, so the dopants form an ordered array, all of them substitutional, with no pairs, clusters or compensating defects. It doesn't show whether so much can be dissolved, or how much of it would be active in a real sample. In particular, one neutral dopant can't form a negative DX centre by taking another's electron.", "formula": "Ga63As64Zr", "nearest_dopants_apart_ang": 16.0, "vectors_ang": [[0.0, 11.336, 11.336], [11.336, 0.0, 11.336], [11.336, 11.336, 0.0]]}, "structure": {"method": "r²SCAN in VASP 6.6.1 (our patched build), on a k-mesh of 3×3×3, through Γ, with our own optimiser. PBEsol first relaxed 6 starts with no symmetry in a cell of 64 atoms: the dopant on its site, with its neighbours moved out or in, with a bond broken in either of two ways, and shaken. r²SCAN then relaxed the lowest few there, each with the symmetry that it nearly had, and the best once more with no symmetry and a bond stretched. The lowest, and up to three others that might be lower at this concentration, were then relaxed in this cell. A form with less symmetry is taken only if it's lower by about 0.03 eV. In r²SCAN, a dopant whose valence differs from the replaced atom's began with a moment, and unless one is given lost it, or was lower without it. A hybrid's own relaxation, which wasn't run, might trap a carrier that this leaves free.", "site": "Ga site, beside 4 As", "point_group": "-43m", "keeps_the_site's_symmetry": true, "dopant's_move_ang": 0.0, "bonds_ang": ["As 2.595", "As 2.595", "As 2.595", "As 2.595"], "moment_bohr_magnetons": 0.93, "the_replaced_atom's_bonds_ang": ["As 2.454", "As 2.454", "As 2.454", "As 2.454"], "atoms_near_the_dopant_ang": ["Zr 0.000 0.000 0.000", "As 1.498 -1.498 -1.498", "As -1.498 -1.498 1.498", "As 1.498 1.498 1.498", "As -1.498 1.498 -1.498", "Ga 2.866 2.866 -0.002", "Ga -2.866 -2.866 -0.002", "Ga 2.866 -0.002 2.866", "Ga 0.002 -2.866 2.866", "Ga -2.866 -0.002 -2.866", "Ga 0.002 2.866 -2.866", "Ga -0.002 2.866 2.866", "Ga -2.866 0.002 2.866", "Ga -2.866 2.866 0.002", "Ga -0.002 -2.866 -2.866", "Ga 2.866 0.002 -2.866", "Ga 2.866 -2.866 0.002"]}, "lattice_strain": {"method": "r²SCAN in VASP 6.6.1 (our patched build): the doped cell's stress, less the undoped cell's and corrected for the plane waves' cutoff and the forces left on its atoms, over the host's stiffness. This is the strain that would free the cell, to first order, averaged over the dopant's orientations. It includes the free carriers' own effect. The bands below are at the undoped lattice, and the gap's further change is the undoped host's under this strain, in r²SCAN.", "known_error": "Against measured lattices, for 17 dopants in Si, Ge, diamond, GaAs, GaSb and two oxides, the median error in the strain over the dopants' density was 0.25 Å³, or 9%, with every sign right, which passed our check. In those oxides, Nb's in SrTiO₃ was 1% too large, and Sn's in In₂O₃ 37% too small. It has no layered host.", "mean_linear_strain_percent": 0.178, "linear_strain_over_the_dopants'_density_ang3": 5.19, "gap's_further_change_eV": -0.043}, "bands": {"method": "Each method is a self-consistent run in VASP 6.6.1 (our patched build) on the structure above, with a Gaussian smearing of 0.08 eV and no spin–orbit coupling. Our own script unfolds its orbitals by projecting them on the host's Bloch states. A doped cell's band edge is where most of the weight of the host's edge state has gone, so the dopant's own states may lie in the gap beyond it. Where the dopant splits degenerate states, an edge or valley is the mean of those that fold onto one k-point of the cell. Changes are from the same cell with no dopant, and an edge's own shift is against the mean potential at the cores of the host's atoms beyond the dopant's neighbours. A share on an atom is that of the weight within all the atoms' spheres. Carriers count as free where over half of their orbital (or 35%, if that gives a whole number of them) lies on the host's few states nearest the edge, or nearly all on its nearest dozen, and the edge itself holds some. Two filled orbitals that share one such state evenly count as one. The plane waves reach 430 eV, with the PAW files As_GW, Ga_d_GW and Zr_sv. The array folds host states near the conduction edge onto each other, and the dopant's self-consistent potential mixes them. The scattering potential is the root-mean-square matrix element between those that first become nearly level, about 0.43 eV from the edge and 0.96 Å⁻¹ apart, times the cell's volume. Where a second band is nearly level at the same wavevector, the mean includes the element with it too, which may be zero by symmetry. In the Born approximation the rate of scattering between them goes as its square. It isn't a mobility, and says nothing of scattering between other states. It's left out where the dopant mixes them strongly with further levels. Levels are from the doped cell's valence edge, and their ranges are over the k-points that were run. The dopant's own are the states with over a quarter of their weight on it, within the energies that were looked at.", "known_error": "Which of a dopant's carriers are bound, and its own levels, weren't checked against measurements, and one dopant in a cell can't be a mixture of charge states. Mo on 6.25% of In₂O₃'s In sites has no free electrons here in HSE06, though measured Mo-doped films have 2 to 5×10²⁰ cm⁻³. In our tests on F in ZnO and Al in Si, a cutoff of 620 eV with finer grids moved the meta-GGAs' change of gap, Fermi level and mass by at most 1%. For Al in 54 atoms of Si, a finer k-mesh moved HSE06's by 3%, 1% and under 1%. The array's shape matters. For 147 dopants in two shapes of cell, scaled to one concentration, r²SCAN's change of gap differed by a median of 0.012 eV (28% of it), and for one in ten by over 0.04 eV, or more than its own size. ", "r²SCAN, a meta-GGA": {"k_mesh": "3×3×3, through Γ", "spin": "It was started with a moment, and the array's moments are all parallel. An edge's level is the two spins' mean.", "outcome": "Its own states hold the Fermi level above the conduction edge, but each dopant gives no more than about 0.01 free electrons to that light band, which we count as none.", "moment_bohr_magnetons": {"cell": 0.93, "in_the_dopant's_sphere": 0.48, "in_its_neighbours'": -0.04}, "gap_change_eV": 0.072, "conduction_edge": {"shift_eV": 0.023, "weight_kept_percent": 96, "on_the_dopant_percent": 0.1, "minority_spin_over_majority_eV": 0.003}, "valence_edge": {"shift_eV": -0.049, "weight_kept_percent": 96, "on_the_dopant_percent": 1.2, "minority_spin_over_majority_eV": 0.004}, "next_valleys": [{"band": "conduction", "at": "L", "from_the_edge_when_undoped_eV": 0.41, "change_eV": -0.011}], "conduction_band_at_the_level_that_one_electron_for_each_dopant_would_reach": {"slope_over_the_undoped_band's": 0.93, "at_each_pair_of_k_points": [0.92, 0.92, 0.92, 0.95], "with_only_the_seven_nearest_put_down_to_the_array": 0.92, "with_the_array's_own_slowing": 0.9, "weight_kept_percent": 91, "on_the_dopant_percent": 4.7, "mostly_in_its_shell": "d", "on_the_replaced_atom_when_undoped_percent": 0.9}, "dopant's_own_levels": [{"shell": "d", "lies": "in the conduction band", "spin": "majority", "mean_eV": 1.17, "range_eV": [1.05, 1.26], "filled_percent": 45, "on_the_dopant_percent": 67}, {"shell": "d", "lies": "in the conduction band", "spin": "minority", "mean_eV": 1.76, "range_eV": [1.6, 1.9], "filled_percent": 0, "on_the_dopant_percent": 49}], "energies_looked_at_eV": [-1.2, 3.1]}, "TASK, a meta-GGA made for band gaps": {"k_mesh": "3×3×3, through Γ", "spin": "It was started with a moment, and the array's moments are all parallel. An edge's level is the two spins' mean.", "outcome": "It gives no free carriers to the host's bands. The Fermi level lies in a partly filled band of the dopant's own making.", "moment_bohr_magnetons": {"cell": 1.0, "in_the_dopant's_sphere": 0.62, "in_its_neighbours'": -0.1}, "gap_change_eV": 0.065, "conduction_edge": {"shift_eV": 0.018, "weight_kept_percent": 95, "on_the_dopant_percent": 0.0, "minority_spin_over_majority_eV": 0.005}, "valence_edge": {"shift_eV": -0.048, "weight_kept_percent": 97, "on_the_dopant_percent": 1.1, "minority_spin_over_majority_eV": 0.007}, "next_valleys": [{"band": "conduction", "at": "L", "from_the_edge_when_undoped_eV": 0.338, "change_eV": -0.011}], "conduction_band_at_the_level_that_one_electron_for_each_dopant_would_reach": {"slope_over_the_undoped_band's": 0.94, "at_each_pair_of_k_points": [0.94, 0.94, 0.94, 0.95], "with_only_the_seven_nearest_put_down_to_the_array": 0.94, "with_the_array's_own_slowing": 0.92, "weight_kept_percent": 94, "on_the_dopant_percent": 3.0, "mostly_in_its_shell": "d", "on_the_replaced_atom_when_undoped_percent": 1.0}, "scattering_potential_for_electrons_eV_ang3": 59.0, "impurity_bands_in_the_gap": [{"spin": "majority", "mean_eV": 1.37, "range_eV": [1.27, 1.45], "filled_percent": 50, "on_the_dopant_percent": 70, "on_its_neighbours_percent": 4, "can_hold_electrons": 2}], "dopant's_own_levels": [{"shell": "d", "lies": "in the gap", "spin": "majority", "mean_eV": 1.37, "range_eV": [1.27, 1.45], "filled_percent": 50, "on_the_dopant_percent": 70}, {"shell": "d", "lies": "in the conduction band", "spin": "minority", "mean_eV": 2.42, "range_eV": [2.24, 2.58], "filled_percent": 0, "on_the_dopant_percent": 44}, {"shell": "d", "lies": "in the conduction band", "spin": "majority", "mean_eV": 2.53, "range_eV": [2.32, 2.67], "filled_percent": 0, "on_the_dopant_percent": 32}], "energies_looked_at_eV": [-1.2, 3.6]}, "LAK, a meta-GGA made for gaps and bonding": {"k_mesh": "3×3×3, through Γ", "spin": "It was started with a moment, and the array's moments are all parallel. An edge's level is the two spins' mean.", "outcome": "It gives no free carriers to the host's bands. The Fermi level lies in a partly filled band of the dopant's own making.", "moment_bohr_magnetons": {"cell": 1.0, "in_the_dopant's_sphere": 0.55, "in_its_neighbours'": -0.06}, "gap_change_eV": 0.064, "conduction_edge": {"shift_eV": 0.018, "weight_kept_percent": 95, "on_the_dopant_percent": 0.0, "minority_spin_over_majority_eV": 0.002}, "valence_edge": {"shift_eV": -0.047, "weight_kept_percent": 97, "on_the_dopant_percent": 1.1, "minority_spin_over_majority_eV": 0.003}, "next_valleys": [{"band": "conduction", "at": "L", "from_the_edge_when_undoped_eV": 0.271, "change_eV": -0.008}], "conduction_band_at_the_level_that_one_electron_for_each_dopant_would_reach": {"slope_over_the_undoped_band's": 0.9, "at_each_pair_of_k_points": [0.89, 0.89, 0.9], "with_only_the_seven_nearest_put_down_to_the_array": 0.89, "with_the_array's_own_slowing": 0.84, "weight_kept_percent": 87, "on_the_dopant_percent": 6.0, "mostly_in_its_shell": "d", "on_the_replaced_atom_when_undoped_percent": 0.9}, "impurity_bands_in_the_gap": [{"spin": "majority", "mean_eV": 1.27, "range_eV": [1.16, 1.34], "filled_percent": 50, "on_the_dopant_percent": 70, "on_its_neighbours_percent": 4, "can_hold_electrons": 2}], "dopant's_own_levels": [{"shell": "d", "lies": "in the gap", "spin": "majority", "mean_eV": 1.27, "range_eV": [1.16, 1.34], "filled_percent": 50, "on_the_dopant_percent": 70}, {"shell": "d", "lies": "in the conduction band", "spin": "minority", "mean_eV": 2.07, "range_eV": [1.91, 2.21], "filled_percent": 0, "on_the_dopant_percent": 48}, {"shell": "d", "lies": "in the conduction band", "spin": "majority", "mean_eV": 2.27, "range_eV": [2.08, 2.4], "filled_percent": 0, "on_the_dopant_percent": 32}], "energies_looked_at_eV": [-1.2, 3.4]}, "no_result": {"HSE06": "It wasn't run in this cell."}, "agreement": "The methods agree on the number of free carriers. At the undoped lattice the gap widens in r²SCAN, TASK and LAK."}, "run_times": ["PBEsol relaxation of a doped cell in VASP, 6 runs (64 atoms): 244 to 497 s each on 16 vCPUs (AMD EPYC, Intel Xeon).", "r²SCAN relaxation of a doped cell in VASP, 5 runs (64 to 128 atoms): 1,155 to 10,102 s each on 32 vCPUs (AMD EPYC, Intel Xeon).", "r²SCAN bands of the doped cell in VASP (128 atoms): 10,724 s on 32 vCPUs (Intel Xeon).", "r²SCAN bands of the undoped cell in VASP (128 atoms): 3,334 s on 32 vCPUs (Intel Xeon).", "TASK bands of the doped cell in VASP (128 atoms): 9,467 s on 32 vCPUs (AMD EPYC).", "TASK bands of the undoped cell in VASP (128 atoms): 2,604 s on 32 vCPUs (AMD EPYC).", "LAK bands of the doped cell in VASP (128 atoms): 6,701 s on 32 vCPUs (AMD EPYC).", "LAK bands of the undoped cell in VASP (128 atoms): 3,151 s on 32 vCPUs (AMD EPYC).", "r²SCAN stress of the doped cell in VASP (128 atoms): 7,386 s on 32 vCPUs (AMD EPYC).", "r²SCAN stress of the undoped cell in VASP (128 atoms): 3,345 s on 32 vCPUs (AMD EPYC)."]}